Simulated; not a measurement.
{"material": "amorphous SiO₂/largely crystalline HfO₂ with an oxide layer of 50% B and 50% La", "family": "dipole layers between amorphous silica and largely crystalline hafnia", "design": {"dopant": "B", "codopant": "La", "share": 50}, "added_cations_1e14_per_cm2": {"B": 3.63, "La": 3.63}, "method": "Learned potentials made this structure. NEP89 quenched the two films, and PET-MAD relaxed them, and then, with every mass set to 25 u, melted the middle of the stack at 5000 K, held it at 3200 K for 4.5 ps, cooled it to 1400 K in 9 ps and then to 100 K, and relaxed it. r²SCAN at 500 eV (PAW, Γ point, dipole correction) then relaxed it for up to 12 steps, towards 0.12 eV/Å. Atoms tagged 0 stayed where the potentials put them, and those tagged 2 moved as one body. The undoped stacks' and crystalline oxides' values were calculated beforehand in the DFT code, with the same PAW files. A threshold shift is the vacuum step of a blank, which is the same stack with a layer of HfO₂, less this stack's.", "check_against_measurements": "This method missed its check: for six elements, differences between mean shifts were 0.32 V off, where 0.25 was allowed and predicting no change gives 0.44. That supports a large change's direction, and not its size. The other quantities are unchecked.", "limits": "There is no silicon channel, gate metal or fixed charge, and the layer was put at the interface by hand. The potentials have no explicit long-range electrostatics. PET-MAD's energies favour large dipoles more than r²SCAN's do, so it probably exaggerates differences between layers. The slab's free faces can set its gap. The melt's height is fixed by an assumed volume for each oxide, which the added thickness mostly repeats.", "note": "This is one small glass. Its step scatters from glass to glass by 0.6 to 1.2 V, depending on the layer, so only the mean of many is a prediction. A state's shares are as the DFT code divides it among the atoms, and another division would give other shares.", "zero_of_the_shifts": "The blank only adds HfO₂ to HfO₂, which should shift nothing, yet its vacuum step lies 0.26 ± 0.05 V from that of the stack with no layer, for an unknown cause. So the zero of these shifts is unsure by about that much, and those from the blank were mostly more negative than the measured ones.", "threshold_shift_of_all_cells_V": {"mean": -0.439, "standard_error": 0.071, "cells": 127, "mean_from_the_stack_with_no_layer": -0.179}, "r2SCAN": {"vacuum_step_hafnia_less_silica_eV": -1.52, "slab_gap_eV": 4.166, "highest_filled_state_shares": {"Si": 0.0, "O": 0.94, "Hf": 0.06, "La": 0.0, "B": 0.0}, "lowest_empty_state_shares": {"Si": 0.0, "O": 0.41, "Hf": 0.59, "La": 0.0, "B": 0.0}, "threshold_shift_V": -0.572, "largest_force_left_eV_per_angstrom": 0.701, "dopants": {"B": {"effective_coordination_number": 2.96, "oxygen_bond_angstrom": 1.369, "share_of_its_oxygens_on_Si": 0.58, "share_of_its_oxygens_on_Hf": 0.33}, "La": {"effective_coordination_number": 4.58, "oxygen_bond_angstrom": 2.403, "share_of_its_oxygens_on_Si": 0.47, "share_of_its_oxygens_on_Hf": 0.47}}, "Si_O_Si_bridges": 40, "oxygens_on_one_Si": 16, "O_O_bonds": 0}, "structure_from_the_learned_potentials": {"cell_angstrom": [10.5, 10.5, 29.0], "elements": "Si O Si Si Si O O O O Si O O Si O O O O O Si O O Si O O Si Si O Si O Si O O O O Si O O Si O Si O O O Si Si O Si Si Si O Si O O O Si O O O O O O O O Si O O O O O Si O O O Hf Hf Hf Hf Hf Hf O Hf O Hf O O O O O Hf Hf O O O O Hf O O O Hf O O O O O Hf O O O O Hf Hf Hf Hf O O O O O O O O Hf O Hf O O O Hf O O O O Hf O O O O Hf O Hf O O Hf O O La O La B O O O O O O O La O O O B B B La", "tags": "11110110001110111110001100100110001001000111100100111100011001000011011112122121111121212221122221111212121121221211221111211221112211222222122211111111111111111111", "positions_angstrom": [[8.75, 8.192, 11.849], [9.24, 1.898, 12.128], [5.874, 8.938, 11.002], [2.2, 7.124, 9.336], [8.864, 7.868, 6.271], [7.13, 3.065, 11.322], [1.189, 5.89, 9.581], [5.533, 2.681, 6.609], [7.373, 4.471, 5.969], [2.384, 2.802, 8.824], [4.02, 5.662, 13.586], [9.254, 3.76, 10.067], [5.637, 3.513, 10.824], [10.433, 10.126, 8.5], [2.368, 9.934, 12.427], [8.632, 1.274, 9.658], [8.909, 8.159, 10.227], [3.08, 1.483, 9.563], [7.801, 7.484, 9.273], [9.747, 3.645, 5.32], [7.304, 3.575, 8.413], [9.928, 2.061, 5.7], [1.453, 0.493, 14.384], [7.215, 8.979, 11.985], [4.35, 5.27, 8.729], [6.373, 3.944, 7.119], [2.331, 8.063, 10.632], [0.784, 9.171, 7.487], [3.167, 4.187, 8.609], [3.427, 4.385, 12.668], [2.646, 4.921, 11.377], [6.188, 0.344, 5.59], [8.029, 0.079, 7.435], [1.421, 7.861, 8.173], [1.189, 4.711, 10.676], [2.064, 2.247, 7.361], [4.922, 0.519, 7.942], [4.401, 1.367, 15.107], [10.311, 8.581, 6.35], [8.949, 4.845, 6.101], [3.718, 6.763, 8.808], [10.156, 1.956, 18.015], [8.828, 6.62, 12.368], [8.496, 4.557, 8.921], [4.633, 0.982, 9.459], [1.906, 10.106, 6.804], [2.13, 1.106, 6.228], [8.616, 2.458, 10.796], [5.07, 1.144, 6.442], [5.334, 5.141, 7.46], [3.017, 8.523, 12.005], [4.631, 8.358, 11.87], [5.371, 2.366, 9.739], [7.839, 5.893, 9.5], [7.746, 10.481, 5.83], [3.649, 1.097, 5.644], [9.071, 6.394, 5.596], [5.263, 4.909, 10.061], [5.795, 2.112, 14.662], [9.815, 1.931, 7.329], [0.899, 1.515, 5.229], [2.714, 6.508, 15.343], [9.45, 4.824, 7.658], [9.256, 0.728, 8.268], [8.181, 7.773, 7.756], [7.981, 8.925, 5.39], [4.685, 3.49, 12.15], [5.269, 10.377, 10.48], [8.751, 1.072, 5.112], [8.838, 5.756, 15.196], [6.335, 8.051, 9.717], [1.234, 3.264, 9.898], [0.15, 7.172, 18.201], [7.089, 9.085, 23.458], [1.827, 5.888, 18.228], [8.839, 6.501, 22.359], [5.336, 1.249, 22.357], [3.724, 2.965, 19.806], [5.336, 6.499, 22.361], [8.56, 4.131, 19.443], [7.038, 2.963, 20.017], [6.833, 9.839, 18.887], [8.64, 0.474, 18.357], [3.496, 7.193, 18.231], [1.835, 10.38, 23.828], [0.386, 4.721, 19.016], [0.092, 5.092, 21.88], [1.816, 6.838, 20.256], [0.088, 9.088, 23.459], [1.836, 6.499, 22.364], [0.084, 10.342, 21.875], [9.704, 10.1, 16.734], [1.826, 2.272, 20.194], [3.585, 10.337, 21.873], [0.088, 3.836, 23.461], [7.088, 2.362, 22.069], [1.835, 2.686, 23.885], [5.338, 7.267, 20.199], [5.076, 5.858, 18.482], [8.883, 6.895, 20.265], [9.095, 9.342, 19.504], [8.839, 7.937, 23.886], [7.34, 5.291, 14.91], [5.336, 10.378, 23.83], [7.223, 8.152, 19.8], [0.088, 7.618, 22.069], [3.363, 2.45, 15.713], [9.298, 7.246, 15.494], [8.835, 10.378, 23.834], [3.397, 8.425, 19.903], [8.838, 1.25, 22.359], [3.588, 9.086, 23.457], [5.358, 0.567, 18.018], [1.837, 7.939, 23.888], [2.451, 3.764, 13.772], [5.617, 4.275, 19.595], [7.089, 10.336, 21.873], [3.586, 7.612, 22.072], [5.369, 1.712, 20.339], [7.053, 2.009, 18.273], [4.263, 9.823, 18.992], [3.335, 4.453, 15.59], [0.087, 2.37, 22.066], [0.192, 8.255, 19.956], [3.294, 4.77, 19.004], [7.088, 7.612, 22.07], [8.834, 5.128, 23.831], [9.099, 5.767, 18.439], [8.813, 1.626, 20.254], [7.128, 6.681, 18.345], [5.337, 2.686, 23.883], [3.584, 5.085, 21.877], [10.464, 2.897, 19.715], [4.092, 2.111, 18.164], [7.085, 5.086, 21.875], [3.586, 2.363, 22.07], [5.335, 5.127, 23.833], [3.586, 3.834, 23.461], [8.839, 2.687, 23.887], [1.834, 1.251, 22.355], [1.726, 4.504, 16.688], [5.338, 7.937, 23.884], [7.088, 3.834, 23.459], [1.837, 5.129, 23.84], [4.978, 4.928, 16.705], [0.214, 8.78, 14.663], [7.483, 0.276, 16.608], [7.058, 3.44, 16.135], [8.538, 10.195, 15.975], [1.688, 9.423, 19.74], [9.88, 9.001, 12.577], [8.56, 9.844, 14.676], [3.787, 0.69, 13.751], [9.827, 5.158, 13.982], [8.837, 2.318, 15.041], [4.738, 0.215, 16.179], [0.466, 2.446, 15.6], [2.543, 7.579, 13.261], [9.164, 4.884, 16.614], [0.089, 5.043, 11.795], [3.11, 6.637, 14.083], [9.733, 5.615, 12.693], [2.502, 0.257, 13.55], [7.656, 1.04, 13.469]]}, "structure_after_r2SCAN": {"cell_angstrom": [10.5, 10.5, 29.0], "elements": "Si O Si Si Si O O O O Si O O Si O O O O O Si O O Si O O Si Si O Si O Si O O O O Si O O Si O Si O O O Si Si O Si Si Si O Si O O O Si O O O O O O O O Si O O O O O Si O O O Hf Hf Hf Hf Hf Hf O Hf O Hf O O O O O Hf Hf O O O O Hf O O O Hf O O O O O Hf O O O O Hf Hf Hf Hf O O O O O O O O Hf O Hf O O O Hf O O O O Hf O O O O Hf O Hf O O Hf O O La O La B O O O O O O O La O O O B B B La", "tags": "11110110001110111110001100100110001001000111100100111100011001000011011112122121111121212221122221111212121121221211221111211221112211222222122211111111111111111111", "positions_angstrom": [[8.851, 8.207, 11.887], [9.518, 2.097, 12.023], [5.931, 8.951, 11.023], [2.234, 7.181, 9.371], [8.864, 7.868, 6.271], [7.236, 3.141, 11.265], [1.318, 5.923, 9.772], [5.533, 2.681, 6.609], [7.373, 4.471, 5.969], [2.384, 2.802, 8.824], [4.177, 5.517, 13.575], [9.33, 3.81, 9.995], [5.706, 3.483, 10.821], [10.433, 10.126, 8.5], [2.51, 9.829, 12.68], [8.665, 1.29, 9.669], [8.989, 8.047, 10.274], [3.112, 1.505, 9.575], [7.839, 7.477, 9.285], [9.747, 3.645, 5.32], [7.304, 3.575, 8.413], [9.928, 2.061, 5.7], [1.679, 0.284, 14.707], [7.3, 8.97, 11.988], [4.35, 5.27, 8.729], [6.373, 3.944, 7.119], [2.428, 8.181, 10.634], [0.784, 9.171, 7.487], [3.167, 4.187, 8.609], [3.536, 4.153, 12.802], [2.606, 4.645, 11.6], [6.188, 0.344, 5.59], [8.029, 0.079, 7.435], [1.421, 7.861, 8.173], [1.212, 4.652, 10.765], [2.064, 2.247, 7.361], [4.922, 0.519, 7.942], [5.032, 1.152, 15.048], [10.311, 8.581, 6.35], [8.949, 4.845, 6.101], [3.718, 6.763, 8.808], [10.608, 1.561, 18.278], [9.075, 6.746, 12.618], [8.485, 4.571, 8.903], [4.656, 0.976, 9.467], [1.906, 10.106, 6.804], [2.13, 1.106, 6.228], [8.705, 2.537, 10.756], [5.07, 1.144, 6.442], [5.334, 5.141, 7.46], [3.117, 8.474, 12.06], [4.731, 8.32, 11.916], [5.448, 2.322, 9.749], [7.802, 5.888, 9.494], [7.746, 10.481, 5.83], [3.649, 1.097, 5.644], [9.071, 6.394, 5.596], [5.234, 4.874, 10.081], [6.5, 1.459, 14.397], [9.815, 1.931, 7.329], [0.899, 1.515, 5.229], [2.971, 6.445, 15.339], [9.45, 4.824, 7.658], [9.256, 0.728, 8.268], [8.181, 7.773, 7.756], [7.981, 8.925, 5.39], [4.806, 3.359, 12.18], [5.265, 10.347, 10.483], [8.751, 1.072, 5.112], [9.196, 5.522, 15.458], [6.399, 8.087, 9.732], [1.232, 3.266, 9.882], [0.608, 6.748, 18.481], [7.564, 8.686, 23.695], [2.306, 5.498, 18.523], [9.314, 6.102, 22.596], [5.811, 0.85, 22.594], [4.198, 2.554, 20.008], [5.811, 6.1, 22.597], [9.052, 3.747, 19.749], [7.502, 2.55, 20.206], [7.257, 9.521, 19.225], [9.053, 0.09, 18.565], [3.924, 6.819, 18.481], [2.31, 9.981, 24.065], [0.849, 4.272, 19.19], [0.566, 4.694, 22.117], [2.284, 6.469, 20.514], [0.563, 8.689, 23.696], [2.311, 6.1, 22.601], [0.559, 9.943, 22.112], [10.015, 9.822, 16.842], [2.295, 1.881, 20.446], [4.06, 9.938, 22.11], [0.562, 3.437, 23.698], [7.563, 1.964, 22.306], [2.31, 2.287, 24.121], [5.8, 6.933, 20.442], [5.541, 5.523, 18.741], [9.362, 6.523, 20.511], [9.568, 8.943, 19.653], [9.313, 7.538, 24.123], [7.719, 5.023, 15.118], [5.811, 9.979, 24.066], [7.699, 7.803, 20.039], [0.563, 7.219, 22.306], [4.71, 2.646, 15.679], [9.624, 6.993, 15.891], [9.31, 9.98, 24.07], [3.871, 8.089, 20.11], [9.313, 0.851, 22.596], [4.062, 8.687, 23.694], [5.806, 0.181, 18.109], [2.312, 7.54, 24.124], [2.778, 3.502, 14.062], [6.117, 3.878, 19.761], [7.564, 9.937, 22.11], [4.061, 7.213, 22.308], [5.831, 1.325, 20.564], [7.514, 1.678, 18.421], [4.698, 9.385, 19.008], [3.831, 4.463, 15.679], [0.562, 1.971, 22.303], [0.654, 7.867, 20.203], [3.782, 4.392, 19.292], [7.563, 7.213, 22.307], [9.309, 4.729, 24.068], [9.553, 5.366, 18.679], [9.261, 1.21, 20.482], [7.606, 6.321, 18.613], [5.812, 2.287, 24.12], [4.058, 4.686, 22.114], [10.914, 2.497, 19.979], [4.505, 1.704, 18.355], [7.56, 4.687, 22.112], [4.061, 1.964, 22.307], [5.81, 4.728, 24.07], [4.061, 3.435, 23.698], [9.314, 2.288, 24.123], [2.309, 0.852, 22.592], [2.324, 4.258, 16.884], [5.812, 7.538, 24.121], [7.562, 3.435, 23.696], [2.312, 4.73, 24.077], [5.415, 4.894, 16.883], [0.374, 8.489, 14.73], [7.757, -0.237, 16.93], [7.258, 3.075, 16.084], [8.789, 9.814, 16.18], [2.152, 9.048, 20.005], [9.882, 9.2, 12.565], [8.764, 9.448, 14.895], [3.961, 0.67, 13.918], [10.134, 5.194, 14.105], [9.253, 1.984, 15.245], [5.144, 0.068, 16.225], [0.776, 2.216, 15.979], [2.638, 7.366, 13.185], [9.587, 4.549, 16.791], [0.057, 5.022, 11.823], [3.271, 6.503, 14.054], [9.907, 5.644, 12.832], [2.7, 0.139, 13.814], [8.434, 0.676, 13.389]]}, "run_times": ["melt and quench of 2 cells with the learned potential PET-MAD, 64 runs (164 atoms): 2,577 to 6,967 s each on 4 vCPUs (AMD EPYC, Intel Xeon).", "r²SCAN relaxation, 128 runs (164 atoms): 108 to 1,309 s each on 16 vCPUs (AMD EPYC, Intel Xeon).", "HSE06 single point, 4 runs (164 atoms): 462 to 639 s each on 16 vCPUs (AMD EPYC)."]}